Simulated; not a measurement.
{"formula": "GeRuS", "space_group": "Pmn2_1", "property": "Seebeck coefficient against doping and temperature", "of": {"carriers": "holes"}, "method": {"name": "Boltzmann equation at a constant relaxation time, on HSE06's bands with spin–orbit coupling, as our own script fitted them to its levels and r²SCAN's", "program": "The DFT code and BoltzTraP2 26.3.1", "known_error": "In our tests on 16 doped crystals with gaps under 1 eV in r²SCAN, it missed 66 measured coefficients by 20 μV/K in the median, and nine in ten by under 70."}, "notes": ["BoltzTraP2 interpolated the bands from 256 k-points that symmetry leaves distinct, and misses further points near the edges by about 3 meV.", "Each mass is that of one parabolic band with as many holes and the same conductivity or Seebeck coefficient.", "The values without an axis are for grains of all orientations side by side.", "While one sign of carrier conducts, the coefficient depends on how the relaxation time changes with energy, and not on its length. The second set of values has scattering in proportion to the density of states, which in doped crystals missed measurements by more, nearly always falling short, and sometimes had the wrong sign.", "Doping only moves the Fermi level in the static crystal's bands, which is crude at 10²¹ per cm³. Phonon drag and polarons are left out, and whether the crystal can be so doped or so heated isn't calculated."], "caution": "Some of these results are doubtful; see the notes after them.", "structure": {"cell": {"a": 8.892, "b": 6.09, "c": 5.286}, "sites": [["Ge", "2a", 0, 0.1053, 0], ["Ge", "4b", 0.1599, 0.6051, 0.1683], ["Ru", "2a", 0, 0.7513, 0.811], ["Ru", "4b", 0.1678, 0.2412, 0.3454], ["S", "2a", 0, 0.3654, 0.657], ["S", "4b", 0.1737, 0.869, 0.5116]], "relaxed_in": "r²SCAN", "starting_structure": "a calculated one from the Alexandria database"}, "values": {"net_doping_per_cm3": [1e+18, 1e+19, 1e+20, 1e+21], "seebeck_coefficient_microvolt_per_K": {"300 K": [581, 384, 202, 77], "600 K": [700, 503, 310, 150], "900 K": [758, 575, 379, 200]}, "seebeck_coefficient_with_scattering_by_density_of_states_microvolt_per_K": {"300 K": [506, 310, 135, 14], "600 K": [612, 414, 222, 59], "900 K": [650, 479, 283, 104]}, "seebeck_coefficient_by_axis_microvolt_per_K": {"a": {"300 K": [579, 383, 208, 93], "600 K": [721, 523, 332, 172], "900 K": [751, 593, 397, 213]}, "b": {"300 K": [602, 405, 217, 84], "600 K": [720, 522, 328, 167], "900 K": [790, 599, 403, 222]}, "c": {"300 K": [570, 374, 192, 65], "600 K": [680, 483, 289, 127], "900 K": [735, 548, 352, 172]}}, "conductivity_over_relaxation_time_1e18_per_ohm_m_s": {"300 K": [0.021, 0.21, 2.1, 17], "600 K": [0.018, 0.18, 1.8, 16], "900 K": [0.015, 0.15, 1.5, 13]}, "conductivity_over_relaxation_time_by_axis_1e18_per_ohm_m_s": {"a": {"300 K": [0.0097, 0.096, 0.91, 9.0], "600 K": [0.0089, 0.089, 0.89, 8.7], "900 K": [0.0083, 0.081, 0.8, 7.7]}, "b": {"300 K": [0.018, 0.19, 1.9, 19], "600 K": [0.018, 0.18, 1.8, 17], "900 K": [0.017, 0.17, 1.7, 16]}, "c": {"300 K": [0.036, 0.36, 3.3, 25], "600 K": [0.027, 0.27, 2.6, 21], "900 K": [0.02, 0.2, 2.0, 16]}}, "undoped_seebeck_coefficient_microvolt_per_K": {"900 K": -201}, "undoped_seebeck_coefficient_with_scattering_by_density_of_states_microvolt_per_K": {"900 K": -443}, "undoped_seebeck_coefficient_by_axis_microvolt_per_K": {"a": {"900 K": -583}, "b": {"900 K": 202}, "c": {"900 K": -73}}, "undoped_conductivity_over_relaxation_time_1e18_per_ohm_m_s": {"900 K": 0.0027}, "undoped_conductivity_over_relaxation_time_by_axis_1e18_per_ohm_m_s": {"a": {"900 K": 0.0031}, "b": {"900 K": 0.002}, "c": {"900 K": 0.0031}}, "undoped_carriers_of_each_sign_per_cm3": {"900 K": 6.9e+16}, "fermi_level_below_the_valence_band_top_eV": {"300 K": [-0.11, -0.05, 0.02, 0.15], "600 K": [-0.28, -0.16, -0.04, 0.12], "900 K": [-0.49, -0.31, -0.13, 0.07]}, "conductivity_mass_in_electron_masses": {"300 K": [1.3, 1.3, 1.4, 1.6], "600 K": [1.5, 1.6, 1.6, 1.8], "900 K": [1.9, 1.9, 1.9, 2.1]}, "seebeck_mass_in_electron_masses": {"300 K": [2.0, 2.0, 2.1, 2.7], "600 K": [2.5, 2.5, 2.6, 3.1], "900 K": [2.9, 2.9, 3.0, 3.2]}, "highest_power_factor_over_relaxation_time_1e10_W_per_m_K2_s": {"300 K": 10, "600 K": 35, "900 K": 53}, "doping_at_that_power_factor_per_cm3": {"300 K": 1e+21, "600 K": 1e+21, "900 K": 1e+21}, "seebeck_coefficient_at_that_power_factor_microvolt_per_K": {"300 K": 77, "600 K": 150, "900 K": 200}, "with_a_coefficient_of_at_least_100_microvolt_per_K": {"highest_power_factor_over_relaxation_time_1e10_W_per_m_K2_s": {"300 K": 10}, "doping_at_that_power_factor_per_cm3": {"300 K": 3e+20}, "seebeck_coefficient_at_that_power_factor_microvolt_per_K": {"300 K": 127}}, "gap_of_these_bands_eV": 1.34}, "ground_state": {"method": "r²SCAN", "program": "dft", "energy_above_hull_meV_per_atom": 0, "magnetic_order": "none"}, "notes_on_the_results": {"notes": ["The bands are r²SCAN's, corrected by a fit to HSE06's own levels at 62 k-points. Near the edges the fit misses a point that is left out of it by about 21 meV, on average.", "The bands have a gap of 1.34 eV, against a gap of 0.70 eV in r²SCAN with spin–orbit coupling.", "Within 0.3 eV of their top, the valence bands have maxima at a point near k = (0.31, 0.5, 0) (2 valleys, in one spin–orbit branch), at a point near k = (0.5, 0.4, 0) (2 valleys, in one spin–orbit branch, 0.02 eV lower), at the zone-boundary point k = (0.5, 0.5, 0) (one valley, 0.06 eV lower), at the zone-boundary point k = (0.5, 0.5, 0) (one valley, 0.17 eV lower) and further off at other points. Here k is in the reciprocal axes of the conventional cell. Near the valence band's top the fit misses one of HSE06's own levels by 78 meV, so a valley there may be only the fit's, and the holes' masses and coefficients may be well off. Valleys with a barrier of under 15 meV between them count as one. Where the coupling parts the spins, a valley that is named for a point may lie beside it.", "The undoped crystal's own electrons and holes change the coefficient by 10 μV/K or more up to 10¹⁸ per cm³ at 900 K, and the second set's often at heavier doping and lower temperature too. Those values hang on the gap, and on giving electrons and holes the same relaxation time.", "The undoped values hang on the gap, and the coefficient above all on the assumption that electrons and holes have the same relaxation time. At 900 K they hold only for a perfect crystal, since a real one's defects can outnumber so few carriers. At 300 and 600 K the gap is too wide for the sums to give them.", "The highest power factor is sought among the dopings of 10¹⁷ to 10²¹ per cm³ that give the coefficient the carriers' own sign, and leave the Fermi level within 0.5 eV of the gap. At 300, 600 and 900 K it is still rising at one of those limits. At 300 K its coefficient is under 100 μV/K in size, so the carriers' own conduction of heat would leave a poor thermoelectric.", "The remaining notes are on the crystal's structure and ground state.", "At its size, the gap in r²SCAN is typically 20 to 40% too narrow, by our tests, and can be under half the real one."]}, "run_times": {"this_property": ["r²SCAN+SOC single point with band energies, 9 runs (18 atoms, 72 k-points): from 24 s (bands at 8 k-points) to 63 s (bands at 51 k-points) on 16 vCPUs (AMD EPYC), summing to 6.5 min.", "Gaussian-process model of a hybrid's correction to the bands, 5 runs: 2 to 4 s each on 4 vCPUs (AMD EPYC), summing to 15 s.", "HSE06+SOC single point with band energies, 9 runs (18 atoms, 18 k-points, bands at 6 k-points, light settings): 86 s to 3.0 min each on 32 vCPUs, summing to 16 min.", "BoltzTraP2, band interpolation and Boltzmann transport (18 atoms, 32 bands, 256 irreducible k-points): 7 s on 4 vCPUs (AMD EPYC).", "BoltzTraP2, band interpolation and search for valleys (18 atoms, 32 bands, 256 irreducible k-points): 3 s on 4 vCPUs (AMD EPYC).", "Together these used 10 vCPU-hours."]}}